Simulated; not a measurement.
{"formula": "Cu3(PF6)F6", "space_group": "Im-3m", "property": "electronic permittivity and Born charges", "method": {"name": "HSE06 perturbation theory, with the ions held, on the structure from r²SCAN", "program": "dft", "known_error": "In our tests of HSE06 on 15 magnetic insulators, beside four in which it gave no value or didn't finish, the electronic permittivity was typically 6% from the measured one, and no crystal's mean error was much over 10%, except in two compounds of Eu, whose values were 20 and 51% too high."}, "notes": ["HSE06, or a U, can also open a gap in a crystal that is really a metal, and an insulator's response then doesn't apply to it.", "The remaining notes are on the crystal's structure and ground state.", "Without a U, r²SCAN can turn an insulating oxide or halide with moments into a metal.", "r²SCAN can give a metal moments that are too large, or that the real one lacks, and can choose the wrong order."], "caution": "Some of these results are doubtful; see the notes after them.", "values": {"electronic_permittivity": null, "refractive_index": null, "principal_refractive_indices": null, "birefringence": null, "reflectance_below_the_gap": null, "electronic_polarisability_Å3_per_formula_unit": null, "electronic_permittivity_tensor": null, "born_charges_e": null}, "structure": {"cell": {"a": 7.516}, "sites": [["Cu", "6b", 0, 0.5, 0.5], ["P", "2a", 0, 0, 0], ["F", "12d", 0.25, 0, 0.5], ["F", "12e", 0.214, 0, 0]], "relaxed_in": "r²SCAN", "starting_structure": "a calculated one from the Materials Project"}, "ground_state": {"method": "r²SCAN", "program": "dft", "energy_above_hull_meV_per_atom": 56, "magnetic_order": "antiferromagnetic"}, "notes_on_the_results": {"notes": ["No permittivity is given. In HSE06 this magnet came out with no gap, or almost none. Its states weren't searched in that functional, so that needn't be the lowest.", "The crystal has no gap in r²SCAN, and a separate run found one of 0.65 eV in HSE06. That gap is from a start with the d or f orbitals filled another way, which ends 5 meV per atom below the usual start, with no atom moved. The moments change markedly in HSE06: one on Cu is 0.35 μB and has turned over, against 0.86 μB in r²SCAN. A run from such a start needn't keep the magnetic order.", "The remaining notes are on the crystal's structure and ground state.", "The ground state's Fermi level lies about 0.1 eV below a gap of about 1.2 eV, with 2 holes between them for every 32 atoms."]}, "run_times": {"this_property": ["HSE06 single point (32 atoms, 3×3×3 k-mesh, spin-polarised): 1.7 min on 16 vCPUs (Intel Xeon)."]}}